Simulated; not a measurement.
{"formula": "ScIr", "space_group": "Pm-3m", "property": "relaxed structure and ground state", "method": {"name": "LDA", "program": "dft", "in_general": "The crystal is relaxed with density functional theory in a plane-wave PAW code, using LDA, the local density approximation, with spin. DFT starts from a learned potential's guess (PET-MAD or PET-OMat) where that lies near the starting structure, and from the starting structure too where the guess goes far. A few collinear magnetic orders are tried wherever a moment survives, and the relaxation keeps the starting symmetry unless such an order lowers it. All this is at 0 K, for perfectly ordered crystals, without zero-point energy, spin–orbit coupling, a Hubbard U or long-range dispersion forces.", "caveats": ["Its PAW files were made for PBE, and in tests two programs' LDA formation energies typically differed by 0.01 eV per atom, and by 0.02 in oxides."]}, "values": {"volume_Å3_per_atom": 15.81, "density_g_per_cm3": 12.46, "formation_energy_eV_per_atom": -1.051, "band_gap_eV": 0.0, "magnetic_order": "none"}, "structure": {"cell": {"a": 3.162}, "sites": [["Sc", "1a", 0, 0, 0], ["Ir", "1b", 0.5, 0.5, 0.5]], "relaxed_in": "LDA", "starting_structure": "a measured one from the Crystallography Open Database", "before_relaxation": {"space_group": "Pm-3m", "cell": {"a": 3.206}, "sites": [["Sc", "1a", 0, 0, 0], ["Ir", "1b", 0.5, 0.5, 0.5]]}}, "measured": ["Measured at an unlisted temperature: a = 3.206 Å (Transactions of the Metallurgical Society of AIME 224, 1082, 1962; COD 1537629). The relaxed volume is 4.1% smaller."], "notes_on_the_results": {"notes": ["Relaxed ScIr: space group Pm-3m, 2 atoms in the primitive cell, 15.81 Å³ per atom, 12.46 g/cm³", "Neighbours: Sc has 8 Ir at 2.74 Å and 6 Sc at 3.16 Å. Ir has 8 Sc at 2.74 Å and 6 Ir at 3.16 Å.", "Formation energy: −1.051 eV per atom, from hcp Sc (space group P6_3/mmc) and fcc Ir (space group Fm-3m).", "Magnetism: no moments. No lower state came from starting with parallel spins.", "Band gap (LDA): none, as the valence and conduction bands overlap, by at least 0.61 eV. The density of states at the Fermi level, averaged over about 0.1 eV, is 0.24 per eV per atom."]}, "run_times": {"this_calculation": ["LDA single point, 5 runs (2 atoms): from 1 s (13×13×13 k-mesh, light settings) to 3 s (13×13×13 k-mesh, spin-polarised, light settings) on 4 vCPUs, summing to 11 s.", "LDA relaxation, 2 runs (2 atoms, 4 steps): 3 s (9×9×9 k-mesh) and 8 s (6,912 k-points) on 4 vCPUs.", "LDA single point with band energies, 4 runs (2 atoms, 1,372 k-points): from 1 s (bands at 12 k-points) to 4 s (bands at 739 k-points) on 4 vCPUs, summing to 8 s.", "Together these used 2.0 vCPU-minutes."]}}